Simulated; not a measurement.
{"formula": "ZrTiFe2", "space_group": "P4/mmm", "property": "magnetic ground state among collinear orders", "method": {"name": "r²SCAN", "program": "dft", "known_error": "On metals of V to Ni other than oxides and halides in our tests, it told rightly whether a magnet has a net moment or is an antiferromagnet in 82 of 96, made strong magnets' net moments 14% too large on average, and gave moments to 13 of 22 that have no magnetic order. Its competing phases and elements may have used any of our builds. Put on one zero, their energies agreed within 0.13 meV per atom in nine of ten, but about one magnetic run in fifty ended in another state."}, "notes": ["The moments are spins alone, and a site's is that within a sphere whose radius is about 0.4 of its atom's shortest bond.", "Moments that are too large can reverse the polarisation's sign, as they do in iron.", "r²SCAN puts the magnetic metals Cr, Fe and Co too low in energy beside many of their compounds, so one that has been made can seem unstable, most of all where that element is among its competing phases.", "In our tests r²SCAN made most magnetic metals' net moments too large, a few by over half. A weak moment can be several times too large, and even a large one may not be real."], "caution": "Some of these results are doubtful; see the notes after them.", "structure": {"cell": {"a": 3.116, "c": 6.255}, "sites": [["Zr", "1a", 0, 0, 0], ["Ti", "1b", 0, 0, 0.5], ["Fe", "2h", 0.5, 0.5, 0.2686]], "relaxed_in": "r²SCAN", "starting_structure": "a calculated one from the Alexandria database"}, "values": {"magnetic_order": "ferrimagnetic", "kind_of_order_is_decided_in_this_method": true, "net_moment_μB_per_formula_unit": 1.48, "magnetisation_T": 0.28, "site_moments_μB": {"Zr": -0.56, "Ti": -0.99, "Fe": 2.05}, "spin_polarisation_at_fermi_level_percent": -32, "list_of_orders": [{"order": "the ground state's order (spins opposed in all of the Fe–Ti pairs at 2.64 Å, none of the Fe–Fe pairs at 2.90 Å, none at 3.11 Å and none at 3.37 Å)", "energy_meV_per_magnetic_atom": 0}, {"order": "spins opposed in all of the Fe–Ti pairs at 2.64 Å, none of the Fe–Fe pairs at 2.90 Å, none at 3.11 Å and all at 3.37 Å", "energy_meV_per_magnetic_atom": 50}, {"order": "spins opposed in none of the Fe–Fe pairs at 2.90 Å, half at 3.11 Å and none at 3.37 Å (no moment on Ti and 1.6 μB on Fe)", "energy_meV_per_magnetic_atom": 60}]}, "ground_state": {"method": "r²SCAN", "program": "dft", "energy_above_hull_meV_per_atom": 106}, "notes_on_the_results": {"notes": ["By their coarse meshes of k-points, the list's energies can be several meV off.", "The polarisation is averaged over about 0.1 eV, and is negative since it favours the minority spin.", "This is the lowest state found from 20 collinear starts. The list's distances and energies, per Fe, are from rougher runs with fewer k-points, on the structure relaxed from parallel spins. Some spins of a parallel start turned over by themselves, so there is no relaxed parallel state to compare with. The list leaves out further states, from +67 up."]}}